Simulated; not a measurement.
{"series": "Core levels after adsorption of compounds of Ta on bare C54-TiSi₂(001)", "what_changes": "the ligands", "about": "These values are gathered from the members' own records, and the series may have further members that aren't given here. A pair of members is compared in the methods that have both. The methods disagree on it if two put it in opposite orders, each by more than any stated margin, and it's otherwise too close to tell if one is within that margin. Signs are counted likewise. A percentage is null where the mean size is within the margin. Agreement between methods doesn't show that they're right.", "quantities": [{"quantity": "Ta 4f7/2 binding energy from the Fermi level, in eV", "methods_and_checks": ["Plane-wave PAW DFT in VASP 6.6.1, as the difference of total energies with and without a core hole, corrected on a surface for the hole's periodic images. Each functional takes the same structure, which r²SCAN+rVV10 in our DFT code relaxed, mostly from a learned potential's proposal. Each element's binding energies are tied to one measured line, so the functionals' agreement on their size shows little, and it's their changes between members that test them. The runs have a frozen core, and on our test molecules r²SCAN's 2p shifts of Al, Si, P and S were on average 6 to 7% larger than all-electron PySCF's, by up to 0.6 eV, and some metals' were off by as large a share or more. A small shift whose initial- and final-state parts nearly cancel can be off by a larger one. A member with unlike atoms of an element gives the sort that its note names. Unless the quantity names an element, that atom can be of another element from one member to the next, as the one that binds comes first. Outside metals each face has its own zero, its vacuum level, so a change of binding energy between faces includes that of their potentials, and spectra wouldn't show it as it stands. Members can differ in their site and coverage, and their own records have the known errors."], "members": [{"member": "TaCl5", "note": "4f7/2 of Ta in TaCl5, bonded to 5 Cl, and to 2 Si and 2 Ti of the surface; its sort is unchecked against measurements", "r²SCAN": 23.67, "RPBE": 23.49, "PBEsol": 23.43}, {"member": "Ta(NMe2)5", "note": "4f7/2 of Ta in Ta(NMe2)5, bonded to 5 N; its own record has a doubt; its sort is unchecked against measurements", "r²SCAN": 24.99, "RPBE": 24.65, "PBEsol": 24.48}, {"member": "Ta(NtBu)(NEt2)3", "note": "4f7/2 of Ta in Ta(NtBu)(NEt2)3, bonded to 4 N, and to 2 Si of the surface; its own record has a doubt; its sort is unchecked against measurements", "r²SCAN": 23.93, "RPBE": 23.7, "PBEsol": 23.63}], "agreement": {"margin": 0.1, "all methods": {"on_each_member's_sign": {"agree": 3, "disagree": 0}, "on_each_pair's_order": {"agree": 3, "disagree": 0}}, "RPBE against r²SCAN": {"on_each_member's_sign": {"agree": 3, "disagree": 0}, "on_each_pair's_order": {"agree": 3, "disagree": 0}, "mean_difference": -0.25, "mean_absolute_difference_as_percent_of_the_mean_size": 1.0, "mean_absolute_difference_in_changes_between_members_as_percent_of_their_mean_size": 12.1}, "PBEsol against r²SCAN": {"on_each_member's_sign": {"agree": 3, "disagree": 0}, "on_each_pair's_order": {"agree": 3, "disagree": 0}, "mean_difference": -0.35, "mean_absolute_difference_as_percent_of_the_mean_size": 1.4, "mean_absolute_difference_in_changes_between_members_as_percent_of_their_mean_size": 20.5}}}, {"quantity": "shift of the named atom's line from the free molecule's, in eV", "methods_and_checks": ["Plane-wave PAW DFT in VASP 6.6.1, as the difference of total energies with and without a core hole, corrected on a surface for the hole's periodic images. Each functional takes the same structure, which r²SCAN+rVV10 in our DFT code relaxed, mostly from a learned potential's proposal. Each element's binding energies are tied to one measured line, so the functionals' agreement on their size shows little, and it's their changes between members that test them. The runs have a frozen core, and on our test molecules r²SCAN's 2p shifts of Al, Si, P and S were on average 6 to 7% larger than all-electron PySCF's, by up to 0.6 eV, and some metals' were off by as large a share or more. A small shift whose initial- and final-state parts nearly cancel can be off by a larger one. A member with unlike atoms of an element gives the sort that its note names. Unless the quantity names an element, that atom can be of another element from one member to the next, as the one that binds comes first. Outside metals each face has its own zero, its vacuum level, so a change of binding energy between faces includes that of their potentials, and spectra wouldn't show it as it stands. Members can differ in their site and coverage, and their own records have the known errors."], "members": [{"member": "TaCl5", "note": "4f7/2 of Ta in TaCl5, bonded to 5 Cl, and to 2 Si and 2 Ti of the surface; counted from free TaCl5's Ta bonded to 5 Cl; its sort is unchecked against measurements", "r²SCAN": -6.42, "RPBE": -6.15, "PBEsol": -5.98}, {"member": "Ta(NMe2)5", "note": "4f7/2 of Ta in Ta(NMe2)5, bonded to 5 N; counted from free Ta(NMe2)5's Ta bonded to 5 N; its own record has a doubt; its sort is unchecked against measurements", "r²SCAN": -0.63, "RPBE": -0.69, "PBEsol": -0.58}, {"member": "Ta(NtBu)(NEt2)3", "note": "4f7/2 of Ta in Ta(NtBu)(NEt2)3, bonded to 4 N, and to 2 Si of the surface; counted from free Ta(NtBu)(NEt2)3's Ta bonded to 4 N; its own record has a doubt; its sort is unchecked against measurements", "r²SCAN": -1.14, "RPBE": -1.12, "PBEsol": -0.98}], "agreement": {"margin": 0.1, "all methods": {"on_each_member's_sign": {"agree": 3, "disagree": 0}, "on_each_pair's_order": {"agree": 3, "disagree": 0}}, "RPBE against r²SCAN": {"on_each_member's_sign": {"agree": 3, "disagree": 0}, "on_each_pair's_order": {"agree": 3, "disagree": 0}, "mean_difference": 0.0767, "mean_absolute_difference_as_percent_of_the_mean_size": 4.3, "mean_absolute_difference_in_changes_between_members_as_percent_of_their_mean_size": 5.7}, "PBEsol against r²SCAN": {"on_each_member's_sign": {"agree": 3, "disagree": 0}, "on_each_pair's_order": {"agree": 3, "disagree": 0}, "mean_difference": 0.217, "mean_absolute_difference_as_percent_of_the_mean_size": 7.9, "mean_absolute_difference_in_changes_between_members_as_percent_of_their_mean_size": 6.7}}}, {"quantity": "shift from the substrate's own line, of a surface atom that the species has changed, in eV", "methods_and_checks": ["Plane-wave PAW DFT in VASP 6.6.1, as the difference of total energies with and without a core hole, corrected on a surface for the hole's periodic images. Each functional takes the same structure, which r²SCAN+rVV10 in our DFT code relaxed, mostly from a learned potential's proposal. Each element's binding energies are tied to one measured line, so the functionals' agreement on their size shows little, and it's their changes between members that test them. The runs have a frozen core, and on our test molecules r²SCAN's 2p shifts of Al, Si, P and S were on average 6 to 7% larger than all-electron PySCF's, by up to 0.6 eV, and some metals' were off by as large a share or more. A small shift whose initial- and final-state parts nearly cancel can be off by a larger one. A member with unlike atoms of an element gives the sort that its note names. Unless the quantity names an element, that atom can be of another element from one member to the next, as the one that binds comes first. Outside metals each face has its own zero, its vacuum level, so a change of binding energy between faces includes that of their potentials, and spectra wouldn't show it as it stands. Members can differ in their site and coverage, and their own records have the known errors."], "members": [{"member": "TaCl5", "note": "2p3/2 of surface Ti bonded to 8 Si, and to Cl and Ta of the species; its sort is unchecked against measurements", "r²SCAN": 0.62, "RPBE": 0.56, "PBEsol": 0.56}, {"member": "Ta(NMe2)5", "note": "2p3/2 of surface Ti bonded to H and 8 Si, and to C of the species; its sort is unchecked against measurements", "r²SCAN": 0.46, "RPBE": 0.43, "PBEsol": 0.44}, {"member": "Ta(NtBu)(NEt2)3", "note": "2p3/2 of surface Ti bonded to 7 Si, and to N of the species; its own record has a doubt; its sort is unchecked against measurements", "r²SCAN": 0.75, "RPBE": 0.68, "PBEsol": 0.67}], "agreement": {"margin": 0.1, "all methods": {"on_each_member's_sign": {"agree": 3, "disagree": 0}, "on_each_pair's_order": {"agree": 3, "disagree": 0}}, "RPBE against r²SCAN": {"on_each_member's_sign": {"agree": 3, "disagree": 0}, "on_each_pair's_order": {"agree": 3, "disagree": 0}, "mean_difference": -0.0533, "mean_absolute_difference_as_percent_of_the_mean_size": 8.7, "mean_absolute_difference_in_changes_between_members_as_percent_of_their_mean_size": 13.8}, "PBEsol against r²SCAN": {"on_each_member's_sign": {"agree": 3, "disagree": 0}, "on_each_pair's_order": {"agree": 3, "disagree": 0}, "mean_difference": -0.0533, "mean_absolute_difference_as_percent_of_the_mean_size": 8.7, "mean_absolute_difference_in_changes_between_members_as_percent_of_their_mean_size": 20.7}}}, {"quantity": "C 1s binding energy from the Fermi level, in eV", "methods_and_checks": ["Plane-wave PAW DFT in VASP 6.6.1, as the difference of total energies with and without a core hole, corrected on a surface for the hole's periodic images. Each functional takes the same structure, which r²SCAN+rVV10 in our DFT code relaxed, mostly from a learned potential's proposal. Each element's binding energies are tied to one measured line, so the functionals' agreement on their size shows little, and it's their changes between members that test them. The runs have a frozen core, and on our test molecules r²SCAN's 2p shifts of Al, Si, P and S were on average 6 to 7% larger than all-electron PySCF's, by up to 0.6 eV, and some metals' were off by as large a share or more. A small shift whose initial- and final-state parts nearly cancel can be off by a larger one. A member with unlike atoms of an element gives the sort that its note names. Unless the quantity names an element, that atom can be of another element from one member to the next, as the one that binds comes first. Outside metals each face has its own zero, its vacuum level, so a change of binding energy between faces includes that of their potentials, and spectra wouldn't show it as it stands. Members can differ in their site and coverage, and their own records have the known errors."], "members": [{"member": "Ta(NMe2)5", "note": "1s of C in Ta(NMe2)5, bonded to 3 H and N, and to Ti of the surface; its sort is unchecked against measurements", "r²SCAN": 285.9, "RPBE": 285.82, "PBEsol": 285.78}, {"member": "Ta(NtBu)(NEt2)3", "note": "1s of C in Ta(NtBu)(NEt2)3, bonded to 3 H and C, and to Ti of the surface; its own record has a doubt; its sort is unchecked against measurements", "r²SCAN": 285.08, "RPBE": 285.05, "PBEsol": 285.05}], "agreement": {"margin": 0.1, "all methods": {"on_each_member's_sign": {"agree": 2, "disagree": 0}, "on_each_pair's_order": {"agree": 1, "disagree": 0}}, "RPBE against r²SCAN": {"on_each_member's_sign": {"agree": 2, "disagree": 0}, "on_each_pair's_order": {"agree": 1, "disagree": 0}, "mean_difference": -0.055, "mean_absolute_difference_as_percent_of_the_mean_size": 0.0, "mean_absolute_difference_in_changes_between_members_as_percent_of_their_mean_size": 6.1}, "PBEsol against r²SCAN": {"on_each_member's_sign": {"agree": 2, "disagree": 0}, "on_each_pair's_order": {"agree": 1, "disagree": 0}, "mean_difference": -0.075, "mean_absolute_difference_as_percent_of_the_mean_size": 0.0, "mean_absolute_difference_in_changes_between_members_as_percent_of_their_mean_size": 11.0}}}, {"quantity": "N 1s binding energy from the Fermi level, in eV", "methods_and_checks": ["Plane-wave PAW DFT in VASP 6.6.1, as the difference of total energies with and without a core hole, corrected on a surface for the hole's periodic images. Each functional takes the same structure, which r²SCAN+rVV10 in our DFT code relaxed, mostly from a learned potential's proposal. Each element's binding energies are tied to one measured line, so the functionals' agreement on their size shows little, and it's their changes between members that test them. The runs have a frozen core, and on our test molecules r²SCAN's 2p shifts of Al, Si, P and S were on average 6 to 7% larger than all-electron PySCF's, by up to 0.6 eV, and some metals' were off by as large a share or more. A small shift whose initial- and final-state parts nearly cancel can be off by a larger one. A member with unlike atoms of an element gives the sort that its note names. Unless the quantity names an element, that atom can be of another element from one member to the next, as the one that binds comes first. Outside metals each face has its own zero, its vacuum level, so a change of binding energy between faces includes that of their potentials, and spectra wouldn't show it as it stands. Members can differ in their site and coverage, and their own records have the known errors."], "members": [{"member": "Ta(NMe2)5", "note": "1s of N in Ta(NMe2)5, bonded to 2 C and Ta; the mean of 4 at 398.54 and 1 at 399.44 in r²SCAN; its own record has a doubt; its sort is unchecked against measurements. With a hole in every cell the work function is under 2 eV, so the species probably draws too many electrons.", "r²SCAN": 398.72, "RPBE": 398.71, "PBEsol": 398.79}, {"member": "Ta(NtBu)(NEt2)3", "note": "1s of N in Ta(NtBu)(NEt2)3, bonded to 2 C and Ta, and to Ti of the surface; its own record has a doubt; its sort is unchecked against measurements", "r²SCAN": 398.15, "RPBE": 398.15, "PBEsol": 398.32}], "agreement": {"margin": 0.1, "all methods": {"on_each_member's_sign": {"agree": 2, "disagree": 0}, "on_each_pair's_order": {"agree": 1, "disagree": 0}}, "RPBE against r²SCAN": {"on_each_member's_sign": {"agree": 2, "disagree": 0}, "on_each_pair's_order": {"agree": 1, "disagree": 0}, "mean_difference": -0.005, "mean_absolute_difference_as_percent_of_the_mean_size": 0.0, "mean_absolute_difference_in_changes_between_members_as_percent_of_their_mean_size": 1.8}, "PBEsol against r²SCAN": {"on_each_member's_sign": {"agree": 2, "disagree": 0}, "on_each_pair's_order": {"agree": 1, "disagree": 0}, "mean_difference": 0.12, "mean_absolute_difference_as_percent_of_the_mean_size": 0.0, "mean_absolute_difference_in_changes_between_members_as_percent_of_their_mean_size": 17.5}}}]}